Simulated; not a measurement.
{"formula": "SrIrPd2Al4", "space_group": "R-3m", "property": "optical response and colour of a metal", "method": {"name": "r²SCAN", "program": "dft", "known_error": "In our tests on 21 metals, its reflectance near 633 nm missed the measured one by 4 percentage points in the median, but by 19 to 28 in copper, TiN and AuAl₂, and in an earlier test by 38 in VN."}, "notes": ["The spectrum is that of independent particles, without local fields or spin–orbit coupling. The free electrons' damping isn't calculated, but taken as 0.1 eV. The transitions between bands are smeared by 0.1 eV, and their lifetimes, which would smooth peaks and dips, are left out.", "A reflectance is a flat surface's at normal incidence, and the colour is that of its mirror reflection in daylight. They and ε are means over polarisations. The film is free-standing and has that mean ε, and the sunlight is AM1.5G. The sphere is far smaller than the wavelength, and a value for a range is a mean over photon energy. The dip is the lowest clear local minimum from 390 to 750 nm, and its place is only rough.", "The lowest plasmon is taken as the first energy at which ε₁ rises through zero with an ε₂ under 2, or under 5 if that zero is sharp. The strongest peak of energy loss can lie far higher. Over 8 eV ε₁ often grazes zero, so the plasmon can be many eV wide, and another zero could have counted. Its energy hasn't been tested against measurement."], "structure": {"cell": {"a": 4.247, "c": 28.824}, "sites": [["Sr", "3a", 0, 0, 0], ["Ir", "3b", 0, 0, 0.5], ["Pd", "6c", 0, 0, 0.2287], ["Al", "6c", 0, 0, 0.1375], ["Al", "6c", 0, 0, 0.4118]], "relaxed_in": "r²SCAN", "starting_structure": "a calculated one from the Alexandria database"}, "values": {"unscreened_plasma_energy_of_free_electrons_eV": 4.49, "least_unscreened_plasma_energy_over_polarisations_eV": 2.83, "polarisation_of_plasmon_and_onset": "across c", "lowest_plasmon_eV": 15.68, "interband_onset_eV": null, "reflectance_percent": {"450 nm": 36, "550 nm": 55, "633 nm": 59, "650 nm": 60}, "permittivity_at_633_nm": {"ε1": -6.9, "ε2": 13}, "dip_in_reflectance": {"wavelength_nm": 420, "reflectance_percent": 32}, "interband_ε2": {"0.5 eV": 21, "0.75 eV": 29, "1 eV": 17, "1.25 eV": 16, "1.5 eV": 24, "2 eV": 12, "3 eV": 7.2, "5 eV": 7.8}, "plasmonic_quality_−ε1/ε2_at_633_nm": 0.53, "colour_CIELAB": {"L*": 79, "a*": -3, "b*": 19, "C*": 19}, "sunlight_absorbed_by_an_opaque_piece_percent": 45, "daylight_through_a_10_nm_film_percent": 40, "width_of_hyperbolic_range_eV": 0.0, "absorption_of_a_small_sphere_in_water_um2_per_um3": {"400 to 700 nm": 26, "700 to 1350 nm": 5.7}, "mean_interband_ε2_from_800_to_2500_nm": 21}, "ground_state": {"method": "r²SCAN", "program": "dft", "energy_above_hull_meV_per_atom": 77, "magnetic_order": "none"}, "notes_on_the_results": {"notes": ["The free electrons' plasma energy is 4.49 eV (5.1 across c and 2.8 along c). The plasmon is given for light polarised across c, where the crystal conducts best. That polarisation's ε₁ first rises through zero at 2.84 eV, but with an ε₂ of 5.3 that is too damped to count as a plasmon. The lowest zero that is sharp, or has little loss, is the plasmon at 15.68 eV.", "Up to 8 eV, the mean ε₂ of the transitions between bands has local peaks of 29 at 0.7 eV and 24 at 1.6 eV. For light polarised across c, the ε₂ of the transitions between bands is already over 1 at 0.3 eV, the lowest energy that is looked at, so no onset is given. A clear window, in which it stays under 1 just above the plasmon, is looked for only where the plasmon lies under 5 eV.", "At 633 nm, by axis, ε is −11 + 13i across c and 1.7 + 12i along c. Depending on the polarisation, it reflects 68% across c and 43% along c, a contrast of 25 points.", "Between 0.5 and 5 eV, a small sphere of it in water absorbs with its most prominent peak at 2.56 eV, where its cross-section for each volume is 40 μm² per μm³ and ε is −2.8 + 5.4i for the polarisation that absorbs most. By 5 eV that cross-section has risen further, to 53. The sphere's plasmon needs ε₁ near −3.5 and a small ε₂.", "From 0.64 eV to 1.83 eV, ε₁ is negative for one polarisation and positive for another, and that is the widest of several such stretches. But to count as hyperbolic it has to be larger in size than ε₂ in both, and no such range is 0.05 eV wide. Within that stretch it comes nearest at 1.03 eV, where ε is −17 + 22i across c and 8.7 + 12i along c."]}, "run_times": {"this_property": ["r²SCAN single point with independent-particle optics (8 atoms, 400 k-points, 103 bands, k·p interpolation between the k-points): 56 s on 4 vCPUs (AMD EPYC)."]}}